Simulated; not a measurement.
{"formula": "Rb3CeU2S6", "space_group": "C2/m", "property": "orbital make-up of the electronic states", "method": {"name": "r²SCAN+rVV10, with Löwdin's projections of the states", "program": "our DFT code", "known_error": "In our tests on 61 crystals, our DFT code and VASP agreed within 0.05 eV on a centre and 1 point on a share nine times in ten, but another choice of orbitals often changes a share by 10 to 60% of itself, and typically moves a centre by 0.1 eV, or by 0.3 for an early metal's d and 0.7 for a metal's p."}, "notes": ["Our DFT code projects the states on free atoms' orbitals, made orthogonal by Löwdin's method, and our own script averages over energy, so counts and shares are approximate.", "A shell's centre is the mean energy of the middle 80% of its filled states, over all its element's atoms, and its marks are the means around their 10% and 90% points. Its count includes its share of the bonds, so a formally empty shell has one too.", "Energies are from the valence-band top, and states are counted down to −12 eV, or −17 for Rb 4p, Ce 5d, U 6d and S 3p. A shell may have gaps between its marks, so its centre is a mean and needn't be a level. Weight in a distant band can pull a mark far out, and the centre too.", "In reality the 5f states of U are much changed by spin–orbit coupling and by correlation, which are left out, so their figures are only a rough guide.", "The shares of the highest filled and the lowest empty state are means over any states that are degenerate with them. Those within 0.3 eV can differ, since a flatter band nearby can outweigh that state.", "The rest of the states lies in shells that aren't named, such as most elements' outer s, or in no orbital, as between the atoms. Most metals' empty p shells aren't projected on, so their neighbours' counts and shares take in part of that weight.", "The d shells of Ce and U are wide enough to take in part of the neighbours' states, so their weight in the filled states can be too high.", "These states are calculated without spin–orbit coupling, which would split Ce 4f and Rb 4p, and could mix or swap the make-up of the band edges.", "The remaining notes are on the crystal's structure and ground state.", "r²SCAN leaves the 4f electron of trivalent Ce at the Fermi level, which can make an insulator a metal. A partly filled 4f shell has several states in r²SCAN, and a calculation can end in one that is up to 0.1 eV per atom above the lowest.", "A partly filled 5f shell has several states in r²SCAN, and a calculation can end in one that is up to 0.1 eV per atom above the lowest, with another gap and another ranking of the magnetic orders.", "The ground state's moments on uranium are the spins alone, without the orbital moments that spin–orbit coupling brings. The real moments on uranium, and their order, may be quite different, or they may vanish.", "r²SCAN puts the filled 5f levels of uranium too high and the empty ones too low, so the real gap may be much wider than r²SCAN's.", "With spin–orbit coupling a gap in r²SCAN+rVV10 is usually too narrow, so it needn't be nearer the real one than the gap without.", "r²SCAN+rVV10 can choose the wrong magnetic order, or give one to a crystal that really has none."], "caution": "The crystal's structure or ground state is in some doubt; see the notes after the results.", "structure": {"cell": {"a": 7.243, "b": 12.545, "c": 8.004, "beta": 107.56}, "sites": [["Rb", "2a", 0, 0, 0], ["Rb", "4g", 0, 0.335, 0], ["Ce", "2d", 0, 0.5, 0.5], ["U", "4h", 0, 0.1668, 0.5], ["S", "4i", 0.2277, 0, 0.6984], ["S", "8j", 0.2356, 0.3308, 0.6991]], "relaxed_in": "r²SCAN+rVV10", "starting_structure": "a calculated one from the Alexandria database"}, "values": {"filled_shells": {"Rb 4p": {"electrons_per_atom": 6.0, "centre_eV": -12.38, "lower_mark_eV": -13.0, "upper_mark_eV": -12.1}, "Ce 5d": {"electrons_per_atom": 1.7, "centre_eV": null, "lower_mark_eV": null, "upper_mark_eV": -2.0}, "Ce 4f": {"electrons_per_atom": 1.2, "centre_eV": -0.5, "lower_mark_eV": -2.7, "upper_mark_eV": -0.2}, "U 6d": {"electrons_per_atom": 2.0, "centre_eV": null, "lower_mark_eV": null, "upper_mark_eV": -2.9}, "U 5f": {"electrons_per_atom": 3.1, "centre_eV": -0.46, "lower_mark_eV": -2.7, "upper_mark_eV": -0.1}, "S 3p": {"electrons_per_atom": 4.8, "centre_eV": -3.66, "lower_mark_eV": -4.6, "upper_mark_eV": -2.9}}, "shares_within_0.3_eV_of_the_valence_band_top_percent": {"U 5f": 72, "Ce 4f": 17, "S 3p": 4, "U 6d": 3, "Ce 5d": 2, "the rest": 2}, "shares_within_0.3_eV_of_the_conduction_band_bottom_percent": {"U 6d": 39, "Ce 5d": 19, "U 5f": 11, "S 3p": 8, "Ce 4f": 7, "the rest": 16}, "shares_of_the_highest_filled_state_percent": {"U 5f": 85, "S 3p": 8, "Ce 4f": 4, "U 6d": 1, "the rest": 1}, "shares_of_the_lowest_empty_state_percent": {"U 6d": 45, "Ce 5d": 25, "S 3p": 8, "U 5f": 2, "the rest": 20}, "other_spins_edge_below_the_valence_band_top_eV": 2.71, "other_spins_edge_above_the_conduction_band_bottom_eV": 0.37, "top_and_bottom_have_opposite_spins": false}, "ground_state": {"method": "r²SCAN+rVV10", "program": "our DFT code", "energy_above_hull_meV_per_atom": 0, "magnetic_order": "ferromagnetic", "kind_of_order_is_decided_in_this_method": false}, "notes_on_the_results": {"notes": ["Part of Ce 5d lies far down, among the s bands, which pull its lower mark down to −12.7 eV, and can pull its centre too, which comes out at −4.71 eV, so neither is given as a value.", "Part of U 6d lies far down, among the s bands, which pull its lower mark down to −13.5 eV, and can pull its centre too, which comes out at −5.28 eV, so neither is given as a value.", "The highest energy at which Rb 4p holds most of the states is −11.85 eV, and the next band begins 6.55 eV above that.", "The remaining notes are on the crystal's structure and ground state.", "The magnetic order is undecided, since an order that lay near or below parallel spins in rougher runs has no final run on this structure."]}, "run_times": {"this_property": ["Our DFT code, r²SCAN+rVV10 single point with density of states (24 atoms, 48 k-points, 320-point k-mesh for the density of states, spin-polarised): 30 min on 16 vCPUs (Intel Xeon)."]}}